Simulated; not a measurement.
{"film": "amorphous Al₂O₃", "guest": "Sr", "method": "Plane-wave PAW DFT in our DFT code, at Γ, in fixed periodic cells with one added atom of the guest. Many starts were proposed by a learned potential, and r²SCAN found every structure here, with a cutoff of 330 eV, coarse grids and a held total spin. Energies are single points at those structures, with a free spin and the program's search for lower electronic states, in r²SCAN, r²SCAN+rVV10 and PBEsol at 570 eV, and in HSE06 and DD-PBE0 at 510 eV. (The cutoffs are smooth, and the program's warnings quote their upper ends, 10% higher.) Another method may prefer another site, spin or path than r²SCAN's. DD-PBE0 is PBE0 with 1/ε∞ of exact exchange, here 0.36. A full shell with a wide gap was tested for a magnetic state only in r²SCAN. There is no spin–orbit coupling, and no thermal or zero-point term. A cell's highest filled and lowest empty Kohn–Sham levels are given where they lie at the guest, shifted for its images, which can put them outside the gap.", "cells": "The film is modelled by 6 periodic cells, with no surface, which were chosen from 8 for a low energy and a wide gap. First the learned potential PET-MAD-S 1.6 quenched them from the melt at a median rate of about 60 K/ps, with springs to keep hot anions from pairing. r²SCAN, in an earlier build of our DFT code, then aged each by keeping whichever of over 100 local disturbances lowered it, and r²SCAN+rVV10 relaxed it to zero stress. This record uses 4 of them.", "check_against_measurements": "We found no measured energy of solution or charge level to check these against. Ten ions' bonds in silica, two silicate glasses and As₂Se₃ were a mean of 3.7% from those in X-ray absorption, and mostly too long, which missed our mark of 3%. The measured ions have compensating charges nearby, which these lack, and six are in a glass of another composition.", "known_errors": "Cells scatter by a median 0.14 eV, and in 10 trials another seed's first search moved the stablest energy by a mean of 0.15 eV (each about 6% of a typical one), and at worst by 0.65 eV. In cells four times as large, 9 energies at charge +1 moved by a mean of 0.02 eV (about 1%), 16 at +2 by 0.10 eV (2%), and 10 at higher charges by 0.25 eV (5%), and at worst by 0.53 eV. About a tenth of charged sites have a potential that is centred away from the guest, and can be further off. VASP's r²SCAN, at the same structures, differed from 21 energies of solution by a mean of 0.04 eV (1.5%). A search twice as hard found a site over 0.1 eV lower for 16 of 81 charges, and ended that much higher for 3. Real films have rarer and deeper sites, and other defects, than a few small cells do, and their density may differ.", "film_alone": {"atoms_in_a_cell": {"Al": 44, "O": 66}, "density_g_per_cm3": 3.18, "r²SCAN_permittivity_at_Γ_as_a_median_of_three_cells": {"static": 7.99, "optical": 2.79}, "gap_at_Γ_eV": {"r²SCAN": 4.46, "r²SCAN+rVV10": 4.38, "PBEsol": 3.7, "HSE06": 5.53, "DD-PBE0": 7.41}}, "definitions": "An energy of solution is that of moving one atom from its own crystal (fcc Sr, relaxed in each semilocal method on a dense mesh), or from the vacuum, to the lowest site found in a cell. Any electrons go to or from the middle of that method's gap. A real contact sets another Fermi level, and each eV higher adds the charge × 1 eV, so a negative energy needn't mean that the metal dissolves. A charge is the whole cell's, and needn't be the guest's oxidation state. Its images are corrected by Kumagai and Oba's scheme. Charges from 0 to +2 were tried. A learned potential relaxed over 100 starts in a cell, in its voids and its bonds, and at each charge r²SCAN relaxed the lowest few and some others. In cell 1 r²SCAN also started from low sites found there for Pb, Au and Sb. In cell 2 r²SCAN also started from low sites found there for Ti, Ba and Ca. In cell 3 r²SCAN also started from low sites found there for Mo, Rh and Ti. In cell 4 r²SCAN also started from low sites found there for Zr, Pb and Mo. The guest replaces no atom, so a slow reaction with the film could end lower. A charge has values only if r²SCAN leaves no loose electron, hole or spin in the film in at least half of the cells, though the film's own bonds may take up or give a pair of electrons. A level under 0 or over the gap lies in a band. Two of the film's atoms count as bonded up to 0.33 Å over their covalent radii's sum, unless both are Si, Ge, B or P and they share two or more N, O or C neighbours. A bond is listed as broken or made only if their distance also changes by over 0.5 Å, and a metal's contacts with metals, Si or Ge aren't listed.", "stablest_charge_at_mid-gap": {"r²SCAN": "+2", "r²SCAN+rVV10": "+2", "PBEsol": "+2", "HSE06": "+2", "DD-PBE0": "+2"}, "its_mean_energy_of_solution_eV": {"from_its_crystal": {"r²SCAN": -3.37, "r²SCAN+rVV10": -3.7, "PBEsol": -3.58}, "from_the_free_atom": {"r²SCAN": -5.2, "r²SCAN+rVV10": -5.68, "PBEsol": -5.39, "HSE06": -5.35, "DD-PBE0": -5.89}}, "methods_agree_on": {"the_sign_from_its_crystal": true, "the_sign_from_the_free_atom": true}, "by_charge": {"+2": {"mean_from_its_crystal_eV": {"r²SCAN": -3.37, "r²SCAN+rVV10": -3.7, "PBEsol": -3.58}, "mean_from_the_free_atom_eV": {"r²SCAN": -5.2, "r²SCAN+rVV10": -5.68, "PBEsol": -5.39, "HSE06": -5.35, "DD-PBE0": -5.89}, "r²SCAN_lowest_sites": {"cell 1": {"from_its_crystal_eV": -3.65, "charge_correction_in_that_eV": 0.78, "film's_bonds_changed": {"broken": {"Al–O": 6}, "made": {"Al–O": 6}}, "neighbours_Å": "O 2.44, O 2.46, O 2.52, O 2.59, O 2.60, O 2.67, O 3.01, O 3.19", "guest's_Bader_charge_e": 1.64, "cell's_moment_μB": 0, "highest_filled_level": {"over_the_film's_valence_edge_eV": -0.37, "share_on_the_guest": 0.01}, "atoms_within_3.6_Å_of_the_guest_xyz": "O -1.41 -0.56 -1.91; O 0.42 1.40 -1.99; O 1.70 -1.68 0.79; O -2.13 -0.18 1.47; O 1.48 2.10 0.44; O -1.98 1.67 -0.66; Al -1.34 1.19 -2.39; O 1.79 -0.85 -2.27; O -1.09 -2.80 1.07; O 3.18 0.26 -0.56; Al 1.08 2.85 -1.15; Al 2.79 -1.54 -0.84; Al -2.72 -1.82 0.65; Al -3.21 0.94 0.39; Al 0.70 -3.13 1.08; Al 3.19 1.44 0.69; O -0.60 2.97 1.90"}, "cell 2": {"charge_correction_in_that_eV": 0.86, "film's_bonds_changed": {"broken": {"Al–O": 8}, "made": {"Al–O": 9}}, "neighbours_Å": "O 2.22, O 2.36, O 2.38, O 2.40, O 2.61, O 2.83, O 3.00", "guest's_Bader_charge_e": 1.61, "cell's_moment_μB": 0, "atoms_within_3.6_Å_of_the_guest_xyz": "O 0.38 -0.70 2.07; O 1.50 -1.49 -1.05; O -2.00 0.62 -1.12; O 0.46 2.32 -0.39; O 0.53 0.55 -2.50; O -2.29 -0.53 1.58; O -0.62 -2.92 0.25; Al -1.26 0.47 -2.82; Al 1.81 -0.67 -2.55; Al -3.18 -0.33 -0.14; Al 0.88 -3.05 -0.73; Al 2.13 2.50 0.13; Al 0.63 2.43 -2.18; O 1.85 2.05 1.88; Al -1.20 -0.93 3.00; Al 0.97 1.00 3.10; Al -2.04 2.58 -1.08; O 3.39 1.17 -0.12"}, "cell 3": {"from_its_crystal_eV": -2.56, "charge_correction_in_that_eV": 1.03, "film's_bonds_changed": {"broken": {"Al–O": 7}, "made": {"Al–O": 7}}, "neighbours_Å": "O 2.31, O 2.46, O 2.54, O 2.55, O 2.68, O 2.75, O 2.89", "guest's_Bader_charge_e": 1.64, "cell's_moment_μB": 0, "atoms_within_3.6_Å_of_the_guest_xyz": "O 1.39 -1.83 -0.26; O -0.11 0.94 2.27; O 1.59 0.90 -1.77; O -1.58 1.90 -0.64; O -2.40 -0.44 1.12; O 0.86 2.60 0.23; O -1.08 -0.02 -2.68; Al -2.79 1.11 0.45; Al 1.17 2.08 1.95; Al 0.57 -3.12 -1.06; Al 2.00 2.45 -1.11; Al -2.31 1.25 -2.14; O 2.74 1.24 1.71; Al -0.47 -0.31 3.42; O -0.92 -3.40 -0.27; O -2.58 -1.87 -1.54; Al 3.04 -1.75 -0.77"}, "cell 4": {"from_its_crystal_eV": -4.27, "charge_correction_in_that_eV": 0.81, "film's_bonds_changed": {"broken": {"Al–O": 14}, "made": {"Al–O": 19}}, "neighbours_Å": "O 2.42, O 2.45, O 2.48, O 2.55, O 2.65, O 2.69", "guest's_Bader_charge_e": 1.66, "cell's_moment_μB": 0, "atoms_within_3.6_Å_of_the_guest_xyz": "O 2.27 -0.22 -0.82; O -0.21 0.47 2.39; O -1.33 0.88 -1.90; O 0.39 -2.29 1.04; O 0.67 2.49 0.62; O -2.59 -0.73 0.02; Al -0.24 2.18 2.08; Al -2.85 0.31 -1.39; Al 1.97 -1.44 -2.05; O 2.28 -0.54 2.25; O 0.84 -2.74 -1.56; Al 2.05 -2.25 1.87"}}}}, "charges_with_no_value": {"0": "In r²SCAN an electron lies in the film, away from the guest, in most or all of the cells.", "+1": "In r²SCAN an electron lies in the film, away from the guest, in most or all of the cells."}, "run_times": ["the guest's starting places, by geometry alone, 4 runs: 7 to 10 s each on 4 vCPUs (AMD EPYC).", "relaxations with a learned potential, and not DFT, 24 runs (111 atoms): 6 to 33 s each on one shared H100.", "relaxations at each charge, in r²SCAN at the searches' cutoff, in our DFT code, 4 runs (111 atoms): 330 to 759 s each on 8 vCPUs (AMD EPYC, Intel Xeon).", "relaxations at each charge, in r²SCAN at the searches' cutoff, in our DFT code, 11 runs (111 atoms): 14 to 326 s each on 4 vCPUs (AMD EPYC, AMD EPYC 9755, Intel Xeon).", "relaxations of the film with the guest taken out, in r²SCAN at the searches' cutoff, in our DFT code, 9 runs (110 atoms): 84 to 187 s each on 4 vCPUs (AMD EPYC 9755, Intel Xeon).", "single points in r²SCAN, with the search for lower states, in our DFT code, 9 runs (110 atoms): 72 to 123 s each on 8 vCPUs (AMD EPYC 9755).", "single points in r²SCAN, then r²SCAN+rVV10, then PBEsol, with the search for lower states, in our DFT code, 12 runs (110 to 111 atoms): 32 to 144 s each on 8 vCPUs (AMD EPYC, AMD EPYC 9755, Intel Xeon).", "single points in HSE06, then DD-PBE0, with the search for lower states, in our DFT code, 4 runs (110 atoms): 12 to 19 s each on one H200.", "single points in HSE06, then DD-PBE0, with the search for lower states, in our DFT code, 5 runs (111 atoms): 129 to 241 s each on 16 vCPUs (AMD EPYC 9755, Intel Xeon, Intel Xeon 6975P-C, Intel Xeon Platinum 8259CL, Intel Xeon Platinum 8488C).", "single points in HSE06, then DD-PBE0, with the search for lower states, in our DFT code, 3 runs (111 atoms): 13 to 20 s each on one H100.", "the free atom in r²SCAN, in our DFT code (1 atoms): 42 s on 8 vCPUs (AMD EPYC).", "the free atom in r²SCAN+rVV10, in our DFT code (1 atoms): 44 s on 8 vCPUs (AMD EPYC).", "the free atom in PBEsol, in our DFT code (1 atoms): 8 s on 8 vCPUs (AMD EPYC).", "the free atom in HSE06, in our DFT code (1 atoms): 36 s on 8 vCPUs (AMD EPYC).", "the free atom in DD-PBE0, in our DFT code (1 atoms): 55 s on 8 vCPUs (AMD EPYC).", "the guest's own crystal, relaxed in r²SCAN, in our DFT code (1 atoms): 41 s on 8 vCPUs (AMD EPYC).", "the guest's own crystal, relaxed in r²SCAN+rVV10, in our DFT code (1 atoms): 44 s on 8 vCPUs (AMD EPYC).", "the guest's own crystal, relaxed in PBEsol, in our DFT code (1 atoms): 12 s on 8 vCPUs (AMD EPYC)."]}